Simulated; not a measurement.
{"formula": "MgZn5Ga8", "space_group": "I-4", "property": "Bader charges", "method": {"name": "r²SCAN, with Bader's analysis of the density", "program": "our DFT code", "known_error": "In our tests on over 100 crystals, our DFT code's and VASP's mean charges of an element differed by 0.01 e in the median, and by about 0.3 e at most, in perchlorates, where our DFT code's match a calculation with all the electrons."}, "notes": ["Sites are numbered by element in the order of the structure's list, and are given only where an element's atoms differ by 0.05 e or more.", "A Bader charge is not an oxidation state: in a salt it's usually smaller, and in an alloy it also counts how the atoms share the space.", "Our own script averages the atoms' charges, and gives any maximum of the density on a bond between two like atoms of a non-metal or metalloid to those atoms.", "Electrons between the atoms, as in an electride, count as an atom's unless the density has a maximum there."], "structure": {"cell": {"a": 8.376, "c": 6.979}, "sites": [["Mg", "2a", 0, 0, 0], ["Zn", "2c", 0, 0.5, 0.25], ["Zn", "8g", 0.1056, 0.3441, 0.8544], ["Ga", "8g", 0.0581, 0.8276, 0.3498], ["Ga", "8g", 0.1631, 0.6786, 0.0136]], "relaxed_in": "r²SCAN", "starting_structure": "a calculated one from the Alexandria database"}, "values": {"mean_charges_e": {"Mg": 1.55, "Zn": 0.08, "Ga": -0.24}, "charges_of_unlike_sites_e": {"Zn1": 0.12, "Zn2": 0.07, "Ga1": -0.14, "Ga2": -0.35}, "mean_basin_volumes_Å3": {"Mg": 7.2, "Zn": 15.9, "Ga": 19.8}}, "ground_state": {"method": "r²SCAN", "program": "our DFT code", "energy_above_hull_meV_per_atom": 67, "magnetic_order": "none"}, "run_times": {"this_property": ["Our DFT code, r²SCAN single point with Bader charges (14 atoms, 7×7×7 k-mesh): 32 s on 16 vCPUs (AMD EPYC)."]}}